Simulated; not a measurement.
{"formula": "SrLaZn2", "space_group": "P4/mmm", "property": "plasma frequency and Fermi velocity", "method": {"name": "r²SCAN", "program": "The DFT code and BoltzTraP2 26.3.1", "known_error": "In our tests on 28 metals, its plasma frequencies missed the measured ones by 13% in the median and were mostly too high, most of all in the magnets Fe and FeSn, at 1.7 and 2.6 times the measured."}, "notes": ["BoltzTraP2 interpolated the bands from 440 irreducible k-points. The sums over the Fermi surface are at 300 K, without spin–orbit coupling. The plasma frequency is Drude's, unscreened. All electrons are taken to have one mean free path λ, which isn't calculated. Correlations that make electrons heavier are left out.", "These are the figures of the magnetic order that is given, and can change much with that order."], "caution": "The crystal's structure or ground state is in some doubt; see the notes after the results.", "values": {"plasma_frequency_eV": 4.04, "rms_fermi_velocity_1e5_m_per_s": 5.16, "resistivity_times_mean_free_path_1e-16_ohm_m2": 16.3, "lowest_plasma_frequency_eV": 2.66, "highest_plasma_frequency_eV": 4.58, "resistivity_times_mean_free_path_along_best_axis_1e-16_ohm_m2": 12.9, "resistivity_times_mean_free_path_along_worst_axis_1e-16_ohm_m2": 34.2, "spin_polarisation_of_current_percent": -11}, "structure": {"cell": {"a": 3.836, "c": 7.584}, "sites": [["Sr", "1a", 0, 0, 0], ["La", "1b", 0, 0, 0.5], ["Zn", "2h", 0.5, 0.5, 0.2738]], "relaxed_in": "r²SCAN", "starting_structure": "a calculated one from the Alexandria database"}, "ground_state": {"method": "r²SCAN", "program": "dft", "energy_above_hull_meV_per_atom": 45, "magnetic_order": "ferromagnetic", "kind_of_order_is_decided_in_this_method": false}, "notes_on_the_results": {"notes": ["The plasma frequency is 4.58 eV in the ab plane and 2.66 along c, with a root mean square of 4.04.", "The resistivity times λ is 12.9 × 10⁻¹⁶ Ω m² in the ab plane and 34.2 along c, with a harmonic mean of 16.3.", "The mean plasma frequency is 2.69 eV for the majority spin and 3.01 eV for the minority spin, which add in squares. In these sums the two spins have 0.34 and 0.32 states per eV and atom, with root-mean-square velocities of 4.79 and 5.53 × 10⁵ m/s. With one relaxation time, the current's spin polarisation is 11%, in favour of the minority spin.", "The remaining notes are on the crystal's structure and ground state.", "The magnetic order is undecided, since a rougher run with opposed spins, which are slight within the atomic spheres, ended near or below parallel spins and wasn't followed up. DFT often gives a metal weak moments that the real one lacks, so this one's may not be real."]}, "run_times": {"this_property": ["r²SCAN single point with band energies, 5 runs (4 atoms, 1,960 k-points, spin-polarised): from 13 s (bands at 75 k-points) to 20 s (bands at 440 k-points) on 16 vCPUs (AMD EPYC), summing to 80 s.", "BoltzTraP2, band interpolation and Boltzmann transport, 3 runs (4 atoms, 10 bands): from 8 s (75 irreducible k-points) to 12 s (440 irreducible k-points) on 4 vCPUs (Intel Xeon), summing to 30 s.", "Together these used 23 vCPU-minutes."]}}